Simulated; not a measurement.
{"guest": "Ga", "face": "RuAl(110)", "about": "Ga in place of Al, from the face inwards. That bears on whether it gathers at the face of a growing film of RuAl, or is buried in it. The face was cut from the crystal with a = 2.99 Å, with Al and Ru outermost. In r²SCAN+rVV10 a thinner clean slab has a lower magnetic state, which isn't used.", "method": "Plane-wave PAW DFT in VASP 6.6.1, with its usual datasets at 450 eV. rev-vdW-DF2 made the structures, from the proposals of the learned potential PET-MAD. RPBE, BEEF-vdW and r²SCAN+rVV10 are single points on those, with all lengths scaled to each one's own lattice. The face is an ideal one, in a small cell with no other defect, and energies are electronic unless they say otherwise. The slab is Al36Ru36, 10.6 Å thick with its lowest 24 atoms held, in a cell of 0.76 nm² by 24.1 Å. Its k-mesh is 3×3 for structures and 4×4 shifted for energies, which are extrapolated from a Gaussian smearing of 0.2 eV, and have a dipole correction. The slab's runs have no spin, and each state was tested for a magnet from one start in rev-vdW-DF2. Against rev-vdW-DF2's, lengths are +1.0% in RPBE, +0.6% in BEEF-vdW, -0.4% in r²SCAN+rVV10. The guest is counted from GaH3 less 3/2 H2, in the gas, and the atom that it replaces from solid Al, which needn't be in equilibrium with this compound.", "search": "One Al atom was replaced in each of 3 of its planes. At each site, PET-MAD relaxed 32 starts up to 1.5 Å off the site, and DFT the lowest one or two that stayed within 2.4 Å of it and left the other atoms on theirs. Any structure in which whole planes of the film had slid was set aside, even if lower, since these values are for the unfaulted film. The guest may be lower between the atoms, on top of the face, or where a neighbour has filled the site, none of which is sought here, and nor is any barrier.", "known_errors": ["Our check against measurements, mostly quoted ones, had only lone atoms in pure metals, with no halogen and only two on a lattice site. It added the interstitials' zero-point energies. For the deepest H's energy against the enthalpy of solution in the bulk, in 14 cases (H), rev-vdW-DF2 was off by a mean 0.11 eV (24% of their mean size), and by 21% in the changes between them, which met our mark. The first figure is 42% in RPBE, 52% in BEEF-vdW and 23% in r²SCAN+rVV10. For the face's state against the deepest, beside the enthalpy of segregation, in 15 cases (C, S, Si and H), rev-vdW-DF2 was off by a mean 0.29 eV (23% of their mean size), and by 56% in the changes between them, which missed our mark. The first figure is 25% in RPBE, 25% in BEEF-vdW and 30% in r²SCAN+rVV10. Those on a lattice site were off by 0.70 eV (50%) and 0.75 eV (79%), against measurements that we had marked beforehand as weak.", "In random samples, the differences between a case's states and tops moved by a mean 0.01 eV (1% of their mean size) and at most 0.10 eV, in 174 cases, with two more k-points each way in rev-vdW-DF2. Lone atoms' formation energies then moved by a mean 0.01 eV (1% of their mean size) and at most 0.14 eV, in 171 cases. The Bader charges' grid wasn't tested.", "Our DFT code, a second code with its own datasets, differed on the energies between states and tops by a mean 0.02 eV (1% of their mean size) and at most 0.14 eV, in 122 cases, and in r²SCAN+rVV10 by a mean 0.02 eV (1% of their mean size) and at most 0.15 eV, in 122 cases. It didn't repeat the formation energies.", "On lattice sites, a larger slab moved those differences in rev-vdW-DF2 by a mean 0.11 eV (13% of their mean size) and at most 0.53 eV, in 18 cases, and the formation energies by a mean 0.09 eV (5% of their mean size) and at most 0.59 eV, in 20 cases.", "Between the atoms, a larger slab moved those differences in rev-vdW-DF2 by a mean 0.08 eV (4% of their mean size) and at most 0.37 eV, in 9 cases, and the formation energies by a mean 0.05 eV (4% of their mean size) and at most 0.20 eV, in 9 cases.", "With three times the starts, on the same potential, 1 of 119 states and 1 of 15 tops were new or over 0.05 eV lower."], "sites": [{"site_under_the_outermost_atoms_Å": 0.0, "the_guest_lies": "in the site", "formation_energy_eV": {"rev-vdW-DF2": -1.22, "RPBE": -0.89, "BEEF-vdW": -1.11, "r²SCAN+rVV10": -1.26, "range": "0.37 eV, 33% of their mean size", "signs": "agree"}, "energy_over_that_at_4.2_Å_eV": {"rev-vdW-DF2": -0.43, "RPBE": -0.48, "BEEF-vdW": -0.5, "r²SCAN+rVV10": -0.41, "range": "0.09 eV, 20% of their mean size", "signs": "agree"}, "in_rev-vdW-DF2": {"move_off_the_site_Å": 0.11, "height_over_the_clean_face's_outermost_atoms_Å": 0.11, "nearest_neighbours_Å": {"Ru": [2.59, 2.59, 2.59, 2.59, 2.66, 2.66], "Al": [3.02, 3.02, 3.08, 3.09]}, "bader_charge_e": 0.26, "largest_move_of_a_film_atom_Å": 0.02, "it_and_its_neighbours_Å": "Ga 0.00 0.00 0.11; Ru 1.49 2.11 -0.03; Ru -1.49 -2.11 -0.03; Ru 2.48 -0.72 -0.03; Ru -2.48 0.71 -0.03; Ru -0.50 1.40 -2.10; Ru 0.50 -1.40 -2.10; Al -1.00 2.84 -0.01; Al 1.00 -2.84 -0.01; Al 2.00 0.71 -2.13; Al -2.00 -0.71 -2.13"}}, {"site_under_the_outermost_atoms_Å": 2.1, "the_guest_lies": "in the site", "formation_energy_eV": {"rev-vdW-DF2": -0.78, "RPBE": -0.4, "BEEF-vdW": -0.59, "r²SCAN+rVV10": -0.83, "range": "0.43 eV, 66% of their mean size", "signs": "agree"}, "energy_over_that_at_4.2_Å_eV": {"rev-vdW-DF2": 0.01, "RPBE": 0.02, "BEEF-vdW": 0.02, "r²SCAN+rVV10": 0.03, "range": "0.02 eV, of values near zero", "signs": "too near zero to tell"}, "in_rev-vdW-DF2": {"move_off_the_site_Å": 0.01, "height_over_the_clean_face's_outermost_atoms_Å": -2.11, "nearest_neighbours_Å": {"Ru": [2.57, 2.57, 2.58, 2.58, 2.59, 2.59, 2.59, 2.59], "Al": [3.0, 3.0, 3.01, 3.01, 3.01, 3.01]}, "bader_charge_e": 0.43, "largest_move_of_a_film_atom_Å": 0.02, "it_and_its_neighbours_Å": "Ga 0.00 0.00 -2.11; Ru 0.50 -1.42 -0.02; Ru -0.50 1.42 -0.02; Ru -0.50 1.41 -4.22; Ru 0.50 -1.41 -4.22; Ru -1.49 -2.11 -2.11; Ru 1.49 2.11 -2.11; Ru -2.49 0.71 -2.11; Ru 2.49 -0.71 -2.11; Al -2.00 -0.71 -4.22; Al 2.00 0.71 -4.22; Al 2.00 0.71 0.02; Al -2.00 -0.71 0.02; Al -1.00 2.84 -2.12; Al 1.00 -2.84 -2.12"}}, {"site_under_the_outermost_atoms_Å": 4.2, "the_guest_lies": "in the site", "formation_energy_eV": {"rev-vdW-DF2": -0.79, "RPBE": -0.41, "BEEF-vdW": -0.61, "r²SCAN+rVV10": -0.86, "range": "0.45 eV, 67% of their mean size", "signs": "agree"}, "in_rev-vdW-DF2": {"move_off_the_site_Å": 0.0, "height_over_the_clean_face's_outermost_atoms_Å": -4.21, "nearest_neighbours_Å": {"Ru": [2.58, 2.58, 2.58, 2.58, 2.59, 2.59, 2.59, 2.59], "Al": [3.0, 3.0, 3.01, 3.01, 3.02, 3.02]}, "bader_charge_e": 0.41, "largest_move_of_a_film_atom_Å": 0.02, "it_and_its_neighbours_Å": "Ga 0.00 0.00 -4.21; Ru -0.50 1.41 -2.11; Ru 0.50 -1.41 -2.11; Ru 2.49 -0.70 -4.22; Ru -2.49 0.70 -4.22; Ru -1.50 -2.11 -4.22; Ru 1.49 2.11 -4.22; Ru 0.50 -1.41 -6.33; Ru -0.50 1.41 -6.33; Al 2.00 0.71 -2.10; Al -2.00 -0.71 -2.10; Al -1.00 2.84 -4.21; Al 1.00 -2.84 -4.21; Al -2.01 -0.71 -6.35; Al 2.01 0.71 -6.35"}}], "run_times": ["rev-vdW-DF2 single points on a crystal at several volumes in VASP, 2 runs (1 to 2 atoms): 364 to 379 s each on 16 vCPUs (AMD EPYC).", "RPBE single points on a crystal at several volumes in VASP, 2 runs (1 to 2 atoms): 19 to 29 s each on 16 vCPUs (AMD EPYC).", "BEEF-vdW single points on a crystal at several volumes in VASP, 2 runs (1 to 2 atoms): 347 to 378 s each on 16 vCPUs (AMD EPYC).", "r²SCAN+rVV10 single points on a crystal at several volumes in VASP, 2 runs (1 to 2 atoms): 96 to 100 s each on 16 vCPUs (AMD EPYC).", "a search with the learned potential PET-MAD, 4 runs (72 atoms): 30 to 50 s each on 16 vCPUs (AMD EPYC, Intel Xeon).", "rev-vdW-DF2 relaxation of a slab in VASP, with the learned potential PET-MAD choosing the steps, 5 runs (72 atoms): 670 to 1,439 s each on 16 vCPUs (AMD EPYC, Intel Xeon).", "rev-vdW-DF2 single point on a slab in VASP, with Bader's charges by critic2, 4 runs (72 atoms): 617 to 837 s each on 16 vCPUs (AMD EPYC, Intel Xeon).", "RPBE, BEEF-vdW and r²SCAN+rVV10 single points on a slab in VASP, 4 runs (72 atoms): 3,577 to 4,738 s each on 16 vCPUs (AMD EPYC, Intel Xeon).", "rev-vdW-DF2 test for spin in VASP, 4 runs (72 atoms): 2,097 to 4,087 s each on 16 vCPUs (AMD EPYC, Intel Xeon).", "rev-vdW-DF2 relaxation of a molecule, and its single points in four functionals, in VASP, 2 runs (2 to 4 atoms): 132 to 321 s each on 16 vCPUs (AMD EPYC)."]}